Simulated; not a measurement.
{"formula": "CaAlNbO5", "space_group": "C2/c", "property": "band gap under pressure", "method": {"name": "r²SCAN, from cells of slightly less and more volume with the shape and atoms relaxed, at 0 K", "program": "dft", "known_error": "In our tests of r²SCAN on nine mostly stiff crystals without moments, the gap's dE/d ln V was on average 1.0 eV from the measured one and its dE/dP 7 meV per GPa, though a soft crystal's error per GPa can be many times that."}, "notes": ["The remaining notes are on the crystal's structure and ground state.", "In a wide-gap oxide of Ti, V, Nb, Ta, Mo or W, the gap in r²SCAN is typically 0 to 15% below the measured edge of absorption, by our tests."], "caution": "Some of these results are doubtful; see the notes after them.", "structure": {"cell": {"a": 6.711, "b": 8.946, "c": 7.366, "beta": 114.4}, "sites": [["Ca", "4e", 0, 0.3324, 0.25], ["Al", "4e", 0, 0.6838, 0.25], ["Nb", "4a", 0, 0, 0], ["O", "4e", 0, 0.0742, 0.25], ["O", "8f", 0.1047, 0.2041, 0.6131], ["O", "8f", 0.1912, 0.4417, 0.9133]], "relaxed_in": "r²SCAN", "starting_structure": "a calculated one from the Alexandria database"}, "values": {"gap_slope_with_pressure_meV_per_GPa": 9.7, "gap_slope_with_log_volume_eV": -1.08, "least_direct_gap_slope_with_log_volume_eV": -0.55, "hydrostatic_bulk_modulus_GPa": 111}, "ground_state": {"method": "r²SCAN", "program": "dft", "energy_above_hull_meV_per_atom": 23, "band_gap_eV": 3.75, "magnetic_order": "none"}, "notes_on_the_results": {"notes": ["With 2% less and more volume (steps of 0.02 in ln V), and the shape and atoms relaxed, the pressure changes by +2.31 and −2.11 GPa, which is a bulk modulus of 111 GPa. Each 1% of volume changes a by 0.61%, b by 0.16% and c by 0.40%, and the angles too.", "The r²SCAN gap changes by +24 meV when squeezed and by −19 meV when stretched, so dE/d ln V is −1.08 eV and dE/dP is 9.7 meV per GPa.", "The least direct gap changes by +14 meV when squeezed and by −8 meV when stretched, so its dE/d ln V is −0.55 eV and its dE/dP is 5.0 meV per GPa. The two sides differ, so that slope is rough.", "Its elastic constants didn't settle whether the structure is mechanically stable, and these results are for it with its symmetry kept.", "A slope of under 1 eV in the volume is within the method's error, so even its sign is unsure."]}, "run_times": {"this_property": ["r²SCAN relaxation in a fixed cell, 9 runs (16 atoms, 245 k-points): from 11 s (2 steps) to 25 s (5 steps) on 16 vCPUs (AMD EPYC), summing to 2.5 min.", "r²SCAN single point with band energies, 3 runs (16 atoms, 48 k-points): from 7 s (bands at 60 k-points) to 8 s (bands at 62 k-points) on 16 vCPUs (AMD EPYC), summing to 23 s.", "Together these used 47 vCPU-minutes."]}}